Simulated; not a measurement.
{"formula": "NaSmSe2", "space_group": "R-3m", "property": "band gap under pressure", "method": {"name": "r²SCAN+rVV10, from cells of slightly less and more volume with the shape and atoms relaxed, at 0 K", "program": "our DFT code", "known_error": "In our tests of r²SCAN on nine mostly stiff crystals without moments, the gap's dE/d ln V was on average 1.0 eV from the measured one and its dE/dP 7 meV per GPa, though a soft crystal's error per GPa can be many times that; none of those tests used our PAW files with 4f in the core."}, "notes": ["With 4f held in the core, the band edges are those of the other electrons, and the real crystal may have a 4f level between them.", "The remaining notes are on the crystal's structure and ground state.", "Sm is calculated as trivalent, with its 4f electrons held in the core, so their moment and levels are left out. Its PAW file is pslibrary's, regenerated with an added f projector that was set by agreement with VASP.", "Sm's empty 4f level may really lie below the conduction band, and narrow the gap.", "The gap in r²SCAN+rVV10 is usually too narrow, unless a real 4f level lies inside it."], "structure": {"cell": {"a": 4.191, "c": 20.617}, "sites": [["Na", "3a", 0, 0, 0], ["Sm", "3b", 0, 0, 0.5], ["Se", "6c", 0, 0, 0.2458]], "relaxed_in": "r²SCAN+rVV10", "starting_structure": "a calculated one from the Materials Project"}, "values": {"gap_slope_with_pressure_meV_per_GPa": -53.4, "gap_slope_with_log_volume_eV": 2.21, "least_direct_gap_slope_with_log_volume_eV": 1.28, "hydrostatic_bulk_modulus_GPa": 41.3}, "ground_state": {"method": "r²SCAN+rVV10", "program": "our DFT code", "energy_above_hull_meV_per_atom": 0, "band_gap_eV": 2.09, "magnetic_order_without_4f_moments": "none"}, "notes_on_the_results": {"notes": ["With 2% less and more volume (steps of 0.02 in ln V), and the shape and atoms relaxed, the pressure changes by +0.86 and −0.79 GPa, which is a bulk modulus of 41.3 GPa. Each 1% of volume changes a by 0.25% and c by 0.50%.", "The r²SCAN+rVV10 gap changes by −45 meV when squeezed and by +43 meV when stretched, so dE/d ln V is 2.21 eV and dE/dP is −53.4 meV per GPa.", "The least direct gap changes by −27 meV when squeezed and by +24 meV when stretched, so its dE/d ln V is 1.28 eV and its dE/dP is −30.8 meV per GPa.", "The remaining notes are on the crystal's structure and ground state.", "An estimate puts this formula's other structure higher. It rests on a stored DFT result in VASP's r²SCAN+rVV10, shifted by a fit to the scale of our DFT code's r²SCAN+rVV10. Only the shift depends on a structure that a learned potential relaxed."]}, "run_times": {"this_property": ["Our DFT code, r²SCAN+rVV10 relaxation in a fixed cell, 5 runs (4 atoms, 392 k-points): from 9 s (1 step) to 13 s (2 steps) on 4 vCPUs (AMD EPYC), summing to 58 s.", "Our DFT code, r²SCAN+rVV10 single point with band energies, 3 runs (4 atoms, 108 k-points, bands at 39 k-points): 6 to 7 s each on 4 vCPUs (AMD EPYC), summing to 19 s.", "Together these used 5.1 vCPU-minutes."]}}